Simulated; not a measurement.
{"formula": "AgCuAsS4", "space_group": "I-4", "property": "electric field gradients and quadrupole couplings", "method": {"name": "r²SCAN", "program": "dft", "known_error": "In our tests on 74 crystals, none a known magnet or with a U, 83 quadrupole couplings lay typically 10% from the measured ones, but small ones can be far off, and in four salts with nearly degenerate d orbitals Fe's Mössbauer splittings were mostly 1.6 to 3 times too large."}, "notes": ["The gradients are for atoms at rest. Vzz is the tensor's principal value of largest size. A coupling is the size of eQVzz/h, for the isotope's tabulated quadrupole moment Q (Stone, IAEA, INDC(NDS)-0833, 2021).", "The gradients are those of the magnetic state, whose order, uneven filling of the orbitals or slight distortion can give a site a gradient or an asymmetry that the structure's symmetry forbids. Where it makes a site's atoms differ, the largest is given. An NQR line leaves out the hyperfine field of that order, which would split it."], "caution": "Some of these results are doubtful; see the notes after them.", "structure": {"cell": {"a": 5.933, "c": 8.975}, "sites": [["Ag", "2a", 0, 0, 0], ["Cu", "2b", 0, 0, 0.5], ["As", "2c", 0, 0.5, 0.25], ["S", "8g", 0.2063, 0.2581, 0.3744]], "relaxed_in": "r²SCAN", "starting_structure": "a calculated one from the Alexandria database"}, "values": {"sites": {"Ag": {"Vzz_1e21_V_per_m2": 3.05, "asymmetry": 0.0}, "Cu": {"Vzz_1e21_V_per_m2": -3.61, "asymmetry": 0.0, "Vzz_axis": "along c", "isotope": "63Cu", "quadrupole_coupling_size_MHz": 19.2, "highest_NQR_line_MHz": 9.6}, "As": {"Vzz_1e21_V_per_m2": 0.41, "asymmetry": 0.0, "isotope": "75As", "quadrupole_coupling_size_MHz": 3.08, "highest_NQR_line_MHz": 1.54}, "S": {"Vzz_1e21_V_per_m2": 18.8, "asymmetry": 0.33, "isotope": "33S", "quadrupole_coupling_size_MHz": 31.5, "highest_NQR_line_MHz": 16.0}}}, "ground_state": {"method": "r²SCAN", "program": "dft", "energy_above_hull_meV_per_atom": 91, "magnetic_order": "ferromagnetic"}, "notes_on_the_results": {"notes": ["By Löwdin's projections, Cu's d orbitals hold 9.62 electrons, and dxy + dx²−y² − (dxz + dyz)/2 − dz² is −0.15, with z along the axis of Vzz. These counts move charge from anions to cations, so they compare only between sites with like neighbours, and to about 0.03 electron. A positive imbalance makes Vzz more positive, but uneven p orbitals, which aren't counted, often outweigh it.", "At Ag, As and S, a coarser mesh of k-points may change the gradient by up to a quarter, or by 0.04 × 10²¹ V/m² where it is small.", "The remaining notes are on the crystal's structure and ground state.", "DFT often gives a metal weak moments that the real one lacks, so this one's may not be real."]}, "run_times": {"this_property": ["r²SCAN single point with electric field gradients, 2 runs (7 atoms, spin-polarised): 52 s (11×11×11 k-mesh) and 76 s (2,400 k-points) on 16 vCPUs (AMD EPYC).", "r²SCAN single point (7 atoms, 1,024 k-points, spin-polarised): 53 s on 16 vCPUs (AMD EPYC).", "Together these used 48 vCPU-minutes."]}}